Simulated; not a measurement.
{"formula": "TiSb2", "space_group": "I4/mcm", "property": "surface energy and work function", "of": {"face": "(1 0 1)", "termination": "Sb, with Ti at 0.43 Å beneath it as cut"}, "method": {"name": "r²SCAN on a slab", "program": "dft", "known_error": "In our r²SCAN tests, work functions were 0.2 eV too low on average and up to 0.7 (37 faces of 16 crystals), and five elements' mean surface energies within 21% of measurement; compounds' are untested."}, "notes": ["The surface stress is rough: in our test on one face of a metal, it went from 0.8 to 1.9 N/m with the mesh and the thickness.", "The cut breaks 13.5 Ti–Sb (2.93 Å), 3.4 Sb–Sb (2.87 Å) and 3.4 Ti–Ti (2.90 Å) bonds per nm², besides 6.7 Sb–Sb (3.45 Å) contacts, for the two new faces together.", "The slab is bare and stoichiometric. A learned potential (PET-OMat) chose its cut and starting positions, from which r²SCAN relaxed it. A reconstruction may have been missed, and no other thickness was tried.", "The values leave out spin–orbit coupling."], "caution": "The crystal's structure or ground state is in some doubt; see the notes after the results.", "structure": {"cell": {"a": 6.695, "c": 5.804}, "sites": [["Ti", "4a", 0, 0, 0.25], ["Sb", "8h", 0.1518, 0.6518, 0]], "relaxed_in": "r²SCAN", "starting_structure": "a measured one from the Crystallography Open Database", "slab": {"atoms": 24, "thickness_A": 17.5, "surface_cell": {"a": 5.55, "b": 5.55, "gamma": 105.9}}}, "values": {"surface_energy_J_per_m2": 0.94, "work_function_eV": 4.31, "tensile_surface_stress_averaged_over_directions_N_per_m": 1.6, "outer_atoms_move_out_from_slab_middle_A": {"Sb": -0.02}}, "ground_state": {"method": "r²SCAN", "program": "dft", "energy_above_hull_meV_per_atom": 0, "magnetic_order": "none"}, "notes_on_the_results": {"notes": ["The remaining notes are on the crystal's structure and ground state.", "Learned potentials relaxed some other structures of this formula and put them higher, and DFT didn't calculate them, so one may still be lower."]}, "run_times": {"this_property": ["The learned potential PET-OMat, first guess at the structure, which DFT may not use (6 atoms): 7 s on 4 vCPUs (AMD EPYC).", "The learned potential PET-OMat, screening and relaxations of candidate slabs, 3 runs (at most 112 atoms): from 28 s (1 face) to 2.1 min (14 faces) on 16 vCPUs, summing to 3.1 min.", "r²SCAN relaxation in a fixed cell (18 atoms, 49 k-points, cell with vacuum, 7 steps): 2.8 min on 4 vCPUs (Intel Xeon Platinum 8488C).", "r²SCAN relaxation in a fixed cell, 3 runs (cell with vacuum): from 34 s (24 atoms, 49 k-points, 5 steps) to 54 s (36 atoms, 28 k-points, 6 steps) on 16 vCPUs, summing to 2.2 min.", "r²SCAN single point, 5 runs: from 17 s (18 atoms, 100 k-points, cell with vacuum) to 50 s (36 atoms, 60 k-points, cell with vacuum) on 16 vCPUs (AMD EPYC), summing to 2.9 min.", "r²SCAN single point, 3 runs (6 atoms): from 37 s (1,400 k-points) to 1.9 min (1,500 k-points) on 4 vCPUs, summing to 3.5 min.", "Together these used 2.6 vCPU-hours.", "These runs were for 4 cuts of its faces together."]}}